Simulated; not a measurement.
{"formula": "KLuW2O8", "space_group": "C2/c", "property": "sound speeds, the Debye temperature, and rough estimates of the thermal conductivity", "method": {"name": "Christoffel's equation for sound, starting from the crystal as relaxed in PBE+D3", "program": "dft", "run_in": "PBE+D3", "by_quantity": ["Debye temperature, longitudinal speed of sound, transverse speed of sound: PBE+D3, from the elastic constants"], "in_general": "The elastic constants, from strained cells in the ground state's own method, give the speeds and the Debye temperature. Cahill's model gives the conductivity of a glass, and Slack's formula a rough one for the crystal, with no scattering calculated and the anharmonicity guessed from Poisson's ratio. In our test on 51 measured crystals, with r²SCAN's elastic constants, Slack's was typically off by a factor of 2.6, either way. The ground state's own program gives the stresses. Our own scripts fit the elastic constants to them, and apply the published formulas."}, "structure": {"cell": {"a": 10.705, "b": 10.276, "c": 7.521, "beta": 130.97}, "sites": [["K", "4e", 0, 0.2017, 0.25], ["Lu", "4e", 0, 0.7733, 0.25], ["W", "8f", 0.1979, 0.4993, 0.2354], ["O", "8f", 0.0211, 0.3899, 0.9663], ["O", "8f", 0.1264, 0.0864, 0.689], ["O", "8f", 0.1924, 0.4237, 0.4459], ["O", "8f", 0.2186, 0.1572, 0.1196]], "relaxed_in": "PBE+D3", "starting_structure": "a measured one from the Crystallography Open Database"}, "values": {"longitudinal_sound_speed_of_a_polycrystal_in_km/s": 4.28, "shear_sound_speed_of_a_polycrystal_in_km/s": 2.05, "Debye_mean_of_the_sound_speeds_in_km/s": 2.25, "highest_sound_speed_in_any_direction_in_km/s": 5.11, "lowest_sound_speed_in_any_direction_in_km/s": 0.9, "acoustic_impedance_of_a_polycrystal_in_MRayl": 32.3, "Debye_temperature_from_the_elastic_constants_in_K": 284, "least_lattice_thermal_conductivity_at_300_K_by_Cahill's_model_in_W/(m_K)": 0.78, "lattice_thermal_conductivity_at_300_K_by_Slack's_formula_in_W/(m_K)": 0.8}, "notes_on_the_results": {"notes": ["Sound, from the elastic constants by the DFT code's PBE+D3: in a polycrystal 4.28 km/s lengthwise and 2.05 in shear, from a bulk modulus of 95.7 GPa, a shear modulus of 31.8 GPa and a density of 7.55 g/cm³. Its acoustic impedance is 32.3 MRayl.", "The three waves' speeds in km/s are 4.04, 2.79 and 1.31 along a; 4.75, 2.95 and 0.90 along b; 4.62, 2.77 and 2.35 along c. Over all directions they range from 0.90 to 5.11.", "Debye temperature: 284 K, from a mean speed of 2.25 km/s, which is over the single crystal's directions and weights the slowest waves most.", "Cahill's model gives 0.78 W/(m K) at 300 K for the conductivity that its lattice would have as a glass, which is roughly the least that it could have.", "Slack's formula gives 0.84 W/(m K) at 300 K, for 24 atoms in the primitive cell and a Grüneisen parameter of 2.13, which is only guessed from Poisson's ratio, 0.35. No scattering of phonons was calculated."]}, "run_times": {"this_calculation": ["PBE+D3 relaxation in a fixed cell for the elastic constants, 9 runs (24 atoms, 60 k-points): from 8 s (2 steps) to 30 s (6 steps) on 16 vCPUs, summing to 3.0 min."]}}